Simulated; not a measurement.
{"title": "Electromigration barriers: the Zr adatom on Al3Zr(100)", "crystal": {"formula": "Al3Zr", "structure": "L12", "space group": "Pm-3m (221)", "r²SCAN conventional cell's edges in Å, and its angles": [4.086, 4.086, 4.086, 90.0, 90.0, 90.0]}, "face": "An ideal cut, bare and relaxed, with no search for a reconstruction or segregation. It has Al and Zr outermost. Of this plane's 2 ideal cuts it's the lowest in r²SCAN, at the exact composition. Those cuts are all between whole layers. A face with only part of its top layer wasn't among them, and can be lower.", "method": "Plane-wave PAW DFT, in a periodic slab of 80 atoms, 8.3 Å thick, with its lowest layers held, about 15 Å of vacuum and a dipole correction, at the perfect crystal's lattice at 0 K, with no spin–orbit coupling or zero-point energy. The learned potential PET-MAD proposed the starting structures, and gives none of the values. Structures and vibrations are r²SCAN's, without spin, with 0.25 eV of Gaussian smearing and k-points about 0.19 Å⁻¹ apart. Energies are single points on an interpolated mesh that is twice as fine, extrapolated from 0.15 eV of smearing to none, each with a search for lower electronic and magnetic states at 0.27 Å⁻¹. PBEsol and RPBE take those structures, scaled to their own volumes of the crystal. The smooth cutoff's middle is 360 eV in r²SCAN and 360 eV in the others. The vibrations of form 2 were run separately, in 2 minutes on an H100, and aren't among its listed runs.", "lab_check": "This method missed its lab check. The main method differed from 11 measured barriers of a metal's own adatom, on faces of Al, Cu, Ir, Rh and W, by 22% on average (9 too high), and gave no value for 1 more. Our limit for passing is 20%. Vacancies, formation energies and compounds' faces are unchecked.", "our_tests": "In r²SCAN, on pure metals, larger slabs moved 47 defects' easiest barriers on average by 5% of their mean size (0.29 eV at most, and 8 by over 10%), their formation energies by 10% (0.22 eV, and 22), and 39 activation energies by 4% (0.28 eV, and 7). Denser k-points moved barriers and activation energies by under 1% on average, and δD's prefactor by up to twofold. Compounds' faces weren't tested so. A search can miss a lower form or route. ", "about": "As this defect travels it carries 1 Zr atom with it. A migration barrier is the highest saddle of the lowest route found on which the defect advances without end, over the lowest form that has the same atoms, which needn't lie on that route. How much it carries depends on its number too, so the activation energy adds its formation energy, with atoms taken from or given to the bulk. That is an effective energy at 300 °C, with the chemical potentials that the bulk's single defects set at the exact composition. δD is its number per area in equilibrium, with its vibrations' entropy, times its diffusion coefficient and an atom's volume, on a terrace with no steps or thermal expansion. Neither δD nor the activation energy is given where it forms for under 0.15 eV in this slab, since a face with so cheap a defect wouldn't stay as it was cut. Rates are from classical harmonic transition-state theory, with the forms in equilibrium with each other, and are poor for barriers under about 0.15 eV. All methods use r²SCAN's vibrations of all the free atoms, in which any mode under 0.9 THz counts as that, but for a saddle's unstable one. Diffusion is that of a walk on the listed hops. A hop with no prefactor of its own takes that of r²SCAN's limiting one, and a form with no vibrations of its own takes the entropy of r²SCAN's lowest. The walk's count of parallel paths can be threefold off. The temperatures stand for a working chip, an accelerated test and the hottest step in making its wiring, at zero pressure. The current's force isn't calculated here. Lengths are in Å, volumes in Å³, charges in e and moments in μB. Bader charges are rough, and are left out where the program found their basins unstable.", "search": {"about": "The potential tried the extra atom's hops, alone and in exchange with a neighbour. The defect could have at most two further misplaced atoms or empty sites, within about 5 Å, and no deeper than 1.6 Å. It sought no saddle over 7 eV. r²SCAN screened the likely hops by single points, and refined the lowest routes by climbing-image elastic bands.", "on the potential": {"forms": 3, "elastic bands": 27}, "in r²SCAN": {"single points": 5, "relaxations": 3, "elastic bands": 1}}, "supercell": [[8.1727, -8.1727, 0.0], [8.1727, 8.1727, 0.0], [0.0, 0.0, 23.0]], "top layers of the clean face, in r²SCAN": {"Al": {"mean Bader charge": -0.45}, "Zr": {"mean Bader charge": 0.83}}, "forms, with energies over each method's lowest": [{"form": 1, "energy, eV": {"r²SCAN": 0.0, "PBEsol": 0.15, "RPBE": 0.08}, "in r²SCAN": {"parts": [{"part": "Zr adatom", "height over the top": 1.95, "straight beneath": "Al, 4.1 down", "neighbours": {"Al": "2 at 2.85", "Zr": "2 at 2.88"}, "Bader charge": 0.31, "moment": 1.39}], "structure": {"elements, in order": "Al24Zr8Al32Zr17", "positions": [[2.0432, 2.0432], [8.1727, -6.1295, 8.5432], [2.0432, 0.0, 8.5432], [6.1295, -2.0432], [4.0863, -2.0432, 8.5432], [6.1295, -4.0863, 8.5432], [6.1295, 2.0432], [4.0863, 2.0432, 8.5432], [6.1295, 0.0, 8.5432], [6.1295, 6.1295], [12.259, -2.0432, 8.5432], [6.1295, 4.0863, 8.5432], [10.2158, -2.0432], [8.1727, -2.0432, 8.5432], [10.2158, -4.0863, 8.5432], [10.2158, 2.0432], [8.1727, 2.0432, 8.5432], [10.2158, 0.0, 8.5432], [2.0432, -2.0432], [8.1727, 6.1295, 8.5432], [10.2158, 4.0863, 8.5432], [6.1295, -6.1295], [12.259, 2.0432, 8.5432], [14.3021, 0.0, 8.5432], [0.0, 0.0], [4.0863, -4.0863], [4.0863, 0.0], [4.0863, 4.0863], [8.1727, -4.0863], [8.1727, 0.0], [8.1727, 4.0863], [12.259, 0.0], [2.0461, 2.0432, 10.5967], [8.168, -6.1296, 12.689], [2.0448, -0.0054, 12.6791], [2.0338, 2.0431, 14.7389], [6.1257, -2.0434, 10.6163], [4.0863, -2.0376, 12.7075], [6.1268, -4.0806, 12.6934], [6.1344, -2.0691, 14.7679], [6.1266, 2.0432, 10.5966], [4.0864, 2.0432, 12.644], [6.1279, -0.0053, 12.6793], [6.1391, 2.0432, 14.7403], [6.1257, 6.1297, 10.6163], [12.259, -2.0488, 12.7076], [6.1278, 4.0916, 12.6794], [6.1344, 6.1554, 14.768], [10.2196, -2.0429, 10.6162], [8.1727, -2.0432, 12.6892], [10.2176, -4.0809, 12.6792], [10.2111, -2.0173, 14.7682], [10.2182, 2.0431, 10.6026], [8.1773, 2.0432, 12.689], [10.2185, -0.0058, 12.6934], [10.2068, 2.0431, 14.772], [2.047, -2.0434, 10.6161], [8.1727, 6.1295, 12.6893], [10.2185, 4.0921, 12.6934], [2.0384, -2.069, 14.7683], [6.1271, -6.1295, 10.6026], [12.259, 2.0431, 12.6881], [14.2996, -0.0057, 12.6934], [6.1386, -6.1295, 14.7721], [-0.0059, 0.0003, 10.6151], [0.0168, -0.0051, 14.617], [4.0863, -4.0931, 10.6101], [4.0863, -4.0973, 14.6118], [4.0864, -0.0087, 10.5981], [4.0863, 0.0319, 14.6519], [4.0864, 4.095, 10.5981], [4.0864, 4.0544, 14.652], [8.1668, -4.0867, 10.6151], [8.1895, -4.0813, 14.6168], [8.1786, 0.0003, 10.6151], [8.156, -0.0051, 14.6168], [8.1785, 4.086, 10.6152], [8.156, 4.0914, 14.6169], [12.259, 0.0067, 10.6101], [12.2591, 0.0109, 14.6117], [4.0855, 2.0429, 16.7128]]}}}, {"form": 2, "energy, eV": {"r²SCAN": 0.02, "PBEsol": 0.0, "RPBE": 0.0}, "in r²SCAN": {"parts": [{"part": "Zr on Al's site", "site's depth under the top": 0.0, "moment": 0.14}, {"part": "Al adatom", "height over the top": 1.85, "straight beneath": "Al, 3.9 down", "neighbours": {"Al": "1 at 2.62", "Zr": "1 at 2.82, 2 at 2.87"}}], "the parts' distances from each other, from an antisite's lattice site": [3.0], "its vibrations' entropy over form 1's, in k": 0.3, "its share of these defects at 300 °C": 0.63}}, {"form": 3, "energy, eV": {"r²SCAN": 0.48, "PBEsol": 0.76, "RPBE": 0.63}, "in r²SCAN": {"parts": [{"part": "Zr adatom", "height over the top": 1.87, "straight beneath": "Al, 2.5 down", "neighbours": {"Al": "1 at 2.53", "Zr": "2 at 3.36, 2 at 3.39"}, "moment": 1.33}], "other atoms far off any site, with that distance": [["Al", 0.66]]}}], "hops, with energies likewise": [{"hop": 1, "from form": 1, "to form": 3, "moves": ["Zr goes 2.04 Å"], "saddle, eV": {"r²SCAN": 0.48, "PBEsol": 0.76, "RPBE": 0.63}, "note": "Its highest point is an end."}], "directions": {"in any direction": {"the hops in one period of r²SCAN's route, each in some orientation and sense": [1, 1], "limiting hop": {"r²SCAN": 1, "PBEsol": 1, "RPBE": 1}, "migration barrier, eV": {"r²SCAN": 0.48, "PBEsol": 0.76, "RPBE": 0.63, "spread": "0.28 eV, or 45% of their mean size"}, "activation energy, with its formation, eV": {"r²SCAN": 3.39, "PBEsol": 3.51, "RPBE": 3.22, "spread": "0.29 eV, or 9% of their mean size"}, "rates": {"assumed prefactor, THz": 10, "why": "The vibrations had the wrong number of unstable modes, or their run gave no result.", "prefactor in a method with another limiting hop or lowest form, from r²SCAN's vibrations of those, as used, THz": {"PBEsol": "none, so it takes r²SCAN's", "RPBE": "none, so it takes r²SCAN's"}}, "log10 of the defect's own diffusion coefficient at 300 °C, in cm²/s": {"r²SCAN": -7.0}, "limiting saddle, in r²SCAN": {"moving atoms": [{"element": "Zr", "off the straight line": 0.0, "neighbours": {"Al": "1 at 2.53", "Zr": "2 at 3.36, 2 at 3.39"}, "moment": 1.33}], "structure": {"elements, in order": "Al24Zr8Al32Zr17", "positions": [[2.0432, 2.0432], [8.1727, -6.1295, 8.5432], [2.0432, 0.0, 8.5432], [6.1295, -2.0432], [4.0863, -2.0432, 8.5432], [6.1295, -4.0863, 8.5432], [6.1295, 2.0432], [4.0863, 2.0432, 8.5432], [6.1295, 0.0, 8.5432], [6.1295, 6.1295], [12.259, -2.0432, 8.5432], [6.1295, 4.0863, 8.5432], [10.2158, -2.0432], [8.1727, -2.0432, 8.5432], [10.2158, -4.0863, 8.5432], [10.2158, 2.0432], [8.1727, 2.0432, 8.5432], [10.2158, 0.0, 8.5432], [2.0432, -2.0432], [8.1727, 6.1295, 8.5432], [10.2158, 4.0863, 8.5432], [6.1295, -6.1295], [12.259, 2.0432, 8.5432], [14.3021, 0.0, 8.5432], [0.0, 0.0], [4.0863, -4.0863], [4.0863, 0.0], [4.0863, 4.0863], [8.1727, -4.0863], [8.1727, 0.0], [8.1727, 4.0863], [12.259, 0.0], [2.0279, 2.0433, 10.5889], [8.1856, -6.1294, 12.7046], [2.0545, -0.0152, 12.7291], [2.0389, 2.0434, 14.8152], [6.1295, -2.0585, 10.589], [4.0709, -2.0318, 12.7293], [6.1294, -4.0733, 12.7046], [6.1294, -2.0475, 14.814], [6.1295, 2.0432, 10.6152], [3.9757, 2.0432, 12.6048], [6.1295, -0.111, 12.6051], [6.1299, 2.0421, 14.1056], [6.1295, 6.1447, 10.5889], [12.2439, -2.0547, 12.7293], [6.1295, 4.1969, 12.6048], [6.1294, 6.1336, 14.816], [10.2161, -2.0433, 10.6407], [8.1881, -2.0318, 12.7292], [10.2274, -4.0711, 12.7293], [10.2151, -2.0426, 14.8009], [10.2311, 2.0433, 10.5889], [8.2835, 2.0432, 12.605], [10.2045, -0.0153, 12.7291], [10.2201, 2.0435, 14.8146], [2.043, -2.0432, 10.6407], [8.1877, 6.118, 12.7292], [10.2043, 4.1017, 12.7294], [2.0437, -2.043, 14.8009], [6.1295, -6.1295, 10.6166], [12.246, 2.0433, 12.7046], [14.3021, -0.0129, 12.7047], [6.1295, -6.1297, 14.7757], [-0.0019, 0.002, 10.6208], [0.0003, -0.0004, 14.6323], [4.0884, -4.0882, 10.6208], [4.0863, -4.0863, 14.6322], [4.0696, -0.0167, 10.595], [4.1861, 0.1007, 14.6792], [4.0697, 4.103, 10.5947], [4.187, 3.986, 14.6798], [8.1705, -4.0881, 10.6208], [8.1728, -4.0863, 14.6322], [8.1894, -0.0167, 10.5951], [8.0728, 0.1003, 14.6789], [8.1893, 4.103, 10.5949], [8.0719, 3.9864, 14.6796], [12.2608, 0.0021, 10.6208], [12.2588, -0.0003, 14.6322], [6.1213, 2.0671, 16.6348]]}}}}, "for reference, copper's adatom on (111), calculated alike": {"migration barrier, eV": {"r²SCAN": 0.05, "PBEsol": 0.05, "RPBE": 0.05}, "activation energy, with its formation, eV": {"r²SCAN": 0.94, "PBEsol": 0.99, "RPBE": 0.75}}, "doubts": ["Some of these results are doubtful; see the notes after them."], "notes_on_the_results": {"doubts": ["Some of its structures, but not all, have moments on the slab's held underside, and their magnetism lowers them by up to 0.39 eV in r²SCAN. So that much of its energies' differences may not be the defect's own.", "A route's highest point is one of its forms, since no barrier beyond that was resolved.", "A limiting hop's elastic band was stopped when it had nearly converged, or the program doubted it.", "The search found other magnetic states, lower by up to 0.39 eV in r²SCAN, 0.12 eV in PBEsol and 0.18 eV in RPBE. Their energies are used, but their structures weren't relaxed again. r²SCAN tends to overstate metals' magnetism."]}, "run_times": ["r²SCAN relaxation of the crystal, and its stresses in each functional, in the DFT code (4 atoms): 23 s on 16 vCPUs (AMD EPYC).", "r²SCAN relaxation of the clean face in the DFT code (10 atoms): 14 s on 16 vCPUs (Intel Xeon).", "r²SCAN relaxation, 4 runs (80 to 81 atoms): 9 to 12 s each on one H100.", "r²SCAN single point, with a search for lower electronic states, in the DFT code, 4 runs (80 to 81 atoms): 22 to 32 s each on one H100.", "PBEsol single point, with a search for lower electronic states, in the DFT code, 4 runs (80 to 81 atoms): 18 to 25 s each on one H100.", "RPBE single point, with a search for lower electronic states, in the DFT code, 4 runs (80 to 81 atoms): 17 to 26 s each on one H100.", "r²SCAN vibrations in the DFT code, 2 runs (80 to 81 atoms): 17 to 57 s each on one H100.", "search for forms and paths on a learned potential (81 atoms): 201 s on 16 vCPUs (Intel Xeon).", "r²SCAN single points on proposed structures in the DFT code (81 atoms): 176 s on 16 vCPUs (Intel Xeon 6975P-C).", "r²SCAN climbing-image elastic band in the DFT code (81 atoms): 17 s on one H100.", "r²SCAN vibrations, for some of the atoms, in the DFT code, 2 runs (81 atoms): 41 to 59 s each on one H100."]}